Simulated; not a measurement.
{"property": "capture of carriers at a defect's level", "host": "4H-SiC", "formula": "SiC", "space_group": "P6_3mc", "defect": "Mg on a site of Si next to an interstitial F", "symbol": "Mg_Si–F_i", "level": "(+1/0)", "lies_on": "the quasi-cubic site of Si", "series": ["Capture at the levels of Mg_Si–F_i in 4H-SiC", "Capture at the (+1/0) level of Mg_Si in 4H-SiC, alone and with a neighbouring defect", "Capture at the (+1/0) level of F_i in 4H-SiC, alone and with a neighbouring defect"], "method": "Every value is calculated by DFT, and not measured, in our plane-wave PAW DFT code. Each is under its method's name: the screened hybrid HSE06; DD-r²SCAN, which is r²SCAN with a share of 1/ε∞ = 0.151 of unscreened exact exchange; the middle-range hybrid HISS; or plain r²SCAN, whose gap is too narrow. The cell has 160 sites, on r²SCAN's lattice, with a shifted 2×2×2 k-mesh and smooth cutoffs centred on 510 eV (HSE06 and HISS) and 570 eV (DD-r²SCAN and r²SCAN). Each charge's start came from a search of many sites, shapes and spins in r²SCAN and HSE06, on an earlier build. HSE06 relaxed those starts. To find two states that a downhill path joins, one charge's structure is then given the other charge and relaxed. Each method relaxed both states at those spins, and followed each along the line through the minima, with closed shells kept unpolarised. Lower electronic states were searched for at both minima's structures, and not at the other points. The points take a looser SCF tolerance than the default, which moved a test's energy by under 0.2 meV. Where the carrier leaves its orbital on the defect, the difference of the two curves is extended as a straight line. Levels have Kumagai and Oba's correction (Phys. Rev. B 89, 195205), and count from that method's own band edges. The ions beyond the cell are added, as a second vibration that a point charge displaces, to the relaxation energies, Huang–Rhys factors, light, barriers and cross-sections. Cross-sections follow Alkauskas, Yan and Van de Walle (Phys. Rev. B 90, 075202), on each method's anharmonic curves. All take HSE06's electron–phonon coupling with the bands within 26 meV of the edge, uncorrected for the cell's charge, and a point charge's Sommerfeld factor at HSE06's harmonic mean mass. That analysis is by our own code. There is no spin–orbit coupling, dispersion term, vibrational entropy or narrowing of the gap by vibrations.", "lab_check": {"result": "This kind missed most of the marks that were set before it was compared with measurements. Only its levels passed. The figures are HSE06's, mostly for Si, Ge and GaN, and no gate oxide or silicon nitride was checked.", "levels": "Passed in HSE06 and DD-r²SCAN, and missed in the other two. 55 of 57 were found, and missed by 0.13 eV on average (10% of the gap), and by up to 0.67. DD-r²SCAN's missed by 0.13, HISS's by 0.18 and r²SCAN's by 0.28. Differences within a host missed by 0.14 eV, which is 90% of their mean size, though those over 0.2 eV had the right sign in 93% of pairs. The only three in oxides (Ga₂O₃ and ZnO) were all about 0.4 eV too shallow (34 to 71% of their depth). HSE06's gaps of GaN and AlN are 8% too narrow, and the other hybrids' 5 to 16% too wide. Oxides' gaps may be further off.", "relaxation_energies": "Missed. 20 were too large by 0.17 eV on average (53% of the measured mean), as an offset and not a factor, and the other hybrids' were larger still. In GaN about 0.07 eV of that comes from how the measured ones are defined. Changes within a host were good to 28%, and those over 0.1 eV had the right sign in 96% of pairs. Ten phonon energies were 37% too low, largely as they leave out the ions beyond the cell.", "light": "Missed. All 16 energies were too low, by 0.45 eV on average (17%; DD-r²SCAN's missed by 12% and HISS's by 11%) and by up to 1.3 in ZnO, though changes over 0.2 eV within a host all had the right sign. Ten widths in GaN were within 11% on average, but their order was unreliable.", "cross_sections": "Missed badly. 30 of 44 got a value. The 16 that release under three times their relaxation energy were off by a median factor of 10, and by up to 10⁵. The other 14 were off by a median factor of about 6,000, and by up to 10¹⁰ or more, nearly all too low, as were all 7 at attractive centres.", "barriers": "Missed. The cross-sections' own had a value for only 11, which missed by 0.02 eV on average, or as much as their size. Of the 16 classical barriers on the curves, 8 were under 0.1 eV, and the rest were 0.12 to 2.3 eV. So a high barrier or a small cross-section here doesn't show that the real capture is slow."}, "known_error": "A random sample, of 69 levels of 25 defects, was repeated in HSE06 in a cell about twice as large, at one k-point. In gaps over 2 eV the levels moved by 0.3% of the gap on average, the relaxation energies by 1.5% of their mean and the barriers by 5% of theirs. In narrower gaps those were 1.3%, 7% and 27%, the last mostly in a few cases. Cross-sections typically moved under twofold, but at worst by over 10⁵ (in Ge). By the later, fuller set of those repeats, about one in nine distances between the minima, and one in seven Huang–Rhys factors, moved by 10% or more. Searching 26 crossings in all coordinates changed their barriers by about 20% of their mean, and lowered 5 by over 0.1 eV. In a small cell, VASP's HSE06 repeated 172 sums of the two relaxation energies to 0.3% of their mean in the wider gaps, and to 0.5% in the narrower. In one more it ended in another electronic state, and was 55% higher. A barrier that rests on an extended curve is rough. Searching 61 defects again, with three times the random moves, found a lower state at 7 of their 183 stable charges (4%).", "definitions": "Q is the mass-weighted distance along the straight line from the higher charge's minimum (x = 0) to the lower's (x = 1). A charge's relaxation energy is its energy at the other's structure above its own minimum. Its phonon energy is from the cell's curvature along Q about that minimum, and its Huang–Rhys factor counts the phonons in its relaxation. A barrier on the curves is the least classical energy at which the two states meet, with the carrier at its band's edge. Tunnelling or a crossing off the line can make a real activation energy far lower, and a repulsive centre's field adds to it. Marcus's is (released − λ)²/4λ, for the mean relaxation energy λ, where the two are within twofold. A capture is inverted if it releases more than the final charge's relaxation energy. Light's energies are vertical ones, between the level and that band's edge. They're given where they lie in the gap and both charges keep the carrier on the defect, and don't show that it glows. A width is at half height, for a Gaussian. It takes one vibration along the line for all those in the cell, and so is narrower than they would give wherever soft and stiff ones both take part. A cross-section is for direct capture by many phonons alone, into one final structure, and is the coefficient over √(3kT/m), with the density-of-states mass. It leaves out capture through excited or hydrogen-like states, other vibrations, Auger capture and light, so a real one can be far larger. The carrier is taken to be in its band, though many oxides trap holes by themselves. A host's atom between the sites, with an empty site beside it, has sometimes just swung aside by about 1 Å, with its bonds whole. A small v is a vacancy.", "notes_with_values_in_HSE06_unless_they_name_another_method": ["Some of these results are doubtful; see the notes after them."], "band_gap_eV": {"HSE06": 3.14, "DD-r²SCAN": 3.5, "HISS": 3.68, "r²SCAN": 2.61}, "level_above_valence_band_eV": {"HSE06": 0.48, "DD-r²SCAN": 0.64, "HISS": 0.73, "r²SCAN": 0.24}, "distance_between_the_minima_u½Å": {"HSE06": 2.08, "DD-r²SCAN": 2.13, "HISS": 2.17, "r²SCAN": 1.85}, "longest_move_of_an_atom_Å": {"HSE06": 0.42, "DD-r²SCAN": 0.43, "HISS": 0.43, "r²SCAN": 0.37}, "part_of_each_relaxation_energy_from_ions_beyond_the_cell_eV": 0.09, "states": [{"charge": 1, "net_spin_μB": 2, "structure_in_HSE06": "One Mg lies 0.87 Å from a 4-fold site of Si, with 1 F at 1.78 Å, 4 C at 2.02 to 2.23 Å and 3 Si at 2.54 to 2.58 Å. One F lies 0.94 Å from a 4-fold site of Si, with 1 C at 1.44 Å and 1 Mg at 1.78 Å. Those two atoms are 1.78 Å apart.", "relaxation_energy_eV": {"HSE06": 0.34, "DD-r²SCAN": 0.37, "HISS": 0.5, "r²SCAN": 0.27}, "phonon_energy_meV": {"HSE06": 26, "DD-r²SCAN": 28, "HISS": 32, "r²SCAN": 23}, "Huang_Rhys_factor": {"HSE06": 10.0, "DD-r²SCAN": 11.0, "HISS": 14.0, "r²SCAN": 8.6}}, {"charge": 0, "net_spin_μB": 1, "structure_in_HSE06": "One Mg lies 0.82 Å from a 4-fold site of Si, with 1 F at 1.79 Å, 4 C at 2.01 to 2.30 Å and 3 Si at 2.57 to 2.64 Å. One F lies between the sites, with 1 C at 1.44 Å and 1 Mg at 1.79 Å. Those two atoms are 1.79 Å apart.", "relaxation_energy_eV": {"HSE06": 0.41, "DD-r²SCAN": 0.47, "HISS": 0.62, "r²SCAN": 0.3}, "phonon_energy_meV": {"HSE06": 30, "DD-r²SCAN": 31, "HISS": 34, "r²SCAN": 29}, "Huang_Rhys_factor": {"HSE06": 11.0, "DD-r²SCAN": 13.0, "HISS": 16.0, "r²SCAN": 7.9}}], "electron_capture": {"reaction": "Mg_Si–F_i(+1) + e⁻ → Mg_Si–F_i(0)", "centre": "attractive", "energy_released_eV": {"HSE06": 2.66, "DD-r²SCAN": 2.86, "HISS": 2.95, "r²SCAN": 2.37}, "barrier_rests_on_an_extended_curve_in": "HSE06, DD-r²SCAN, HISS and r²SCAN", "barrier_on_the_curves_eV": {"HSE06": "over 2.5", "DD-r²SCAN": "over 2.5", "HISS": "over 2.5", "r²SCAN": "over 2.5"}, "Marcus's_barrier_eV": {"HSE06": "over 2.5", "DD-r²SCAN": "over 2.5", "HISS": "over 2.5", "r²SCAN": "over 2.5"}, "emitted_light_eV": {"HSE06": 2.25, "DD-r²SCAN": 2.39, "HISS": 2.33, "r²SCAN": 2.08}, "its_width_at_0_K_eV": {"HISS": 0.37, "r²SCAN": 0.26}, "absorbed_light_that_frees_the_carrier_eV": {"HSE06": 3.0, "DD-r²SCAN": 3.23, "HISS": 3.45}, "doubts_on_the_cross_section": "In HSE06 the capture releases over three times its relaxation energy, where one vibration gives far too little, and other routes usually take over. An attractive centre often captures much faster through its hydrogen-like states.", "direct_multiphonon_cross_section_at_300_K_cm²": {"HSE06": "under 1e-24", "DD-r²SCAN": "under 1e-24", "HISS": "under 1e-24", "r²SCAN": "under 1e-24"}, "in_HSE06": {"coupling_eV_per_u½Å": 0.018, "coupling_taken_at": "Mg_Si–F_i(0)", "Sommerfeld_factor_at_300_K": 9.5}}, "hole_capture": {"reaction": "Mg_Si–F_i(0) + h⁺ → Mg_Si–F_i(+1)", "centre": "neutral", "energy_released_eV": {"HSE06": 0.48, "DD-r²SCAN": 0.64, "HISS": 0.73, "r²SCAN": 0.24}, "barrier_on_the_curves_eV": {"HSE06": 0.03, "r²SCAN": 0.0}, "Marcus's_barrier_eV": {"HSE06": 0.01, "DD-r²SCAN": 0.03, "HISS": 0.01, "r²SCAN": 0.0}, "emitted_light_eV": {"HSE06": 0.14, "DD-r²SCAN": 0.27, "HISS": 0.23}, "absorbed_light_that_frees_the_carrier_eV": {"HSE06": 0.89, "DD-r²SCAN": 1.12, "HISS": 1.35, "r²SCAN": 0.53}, "no_cross_section": "No usable electron–phonon coupling was obtained."}, "agreement_between_methods": {"the_level_lies": {"in the gap's lower half": "HSE06, DD-r²SCAN, HISS and r²SCAN"}, "the_lower_barrier_on_the_curves_is": {"the hole's": "HSE06, DD-r²SCAN, HISS and r²SCAN"}, "the_electron's_capture_is": {"inverted": "HSE06, DD-r²SCAN, HISS and r²SCAN"}, "the_hole's_capture_is": {"inverted": "HSE06, DD-r²SCAN and HISS", "not inverted": "r²SCAN"}, "range_of_λ_among_the_hybrids_as_percent_of_its_mean": 41}, "atoms_in_HSE06": {"orbital_that_takes_the_carrier": "By Löwdin's projections at x = 0.5 and one k-point, which can make like atoms differ, it has 42% on C3 (mostly p) and 19% on C2 (mostly p), and 6% on the half of the atoms that is furthest from the defect.", "bonds_and_near_distances_that_change_most_Å_from_+1_to_0": ["C3–Mg1 2.123 → 2.011", "C4–Mg1 2.132 → 2.197", "C5–Mg1 2.235 → 2.299", "Si2–Mg1 2.582 → 2.641", "Si3–C3 1.872 → 1.823", "C3–Si4 1.855 → 1.808"], "columns": "atom | place at x = 0, in Å from the defect's middle | move to x = 1, in Å | moments at x = 0 and 1, in μB | Bader charges likewise", "nearest_atoms": ["Mg1 | -0.01 -0.20 -0.87 | -0.05 -0.01 0.06 | 0.11 0.05 | 1.66 1.66", "F1 | 0.01 0.20 0.87 | 0.38 -0.16 0.03 | 0.04 0.03 | -0.77 -0.77", "C1 | -0.01 -0.15 2.26 | 0.03 -0.01 0.01 | 0.00 0.01 | -1.56 -1.56", "C2 | -0.01 -2.21 -0.73 | 0.00 -0.01 -0.01 | 0.13 0.02 | -2.78 -2.88", "C3 | -1.84 0.86 -0.77 | 0.06 -0.03 0.03 | 0.46 0.02 | -2.41 -2.88", "C4 | 1.83 0.87 -0.77 | 0.01 0.01 -0.02 | 0.47 0.50 | -2.40 -2.35", "C5 | -0.01 -0.19 -3.10 | -0.01 0.00 0.00 | 0.04 0.02 | -2.84 -2.85", "Si1 | -0.01 1.68 2.69 | -0.01 -0.01 -0.03 | 0.00 0.00 | 2.88 2.87", "Si2 | 1.62 0.75 -2.63 | -0.03 -0.01 0.00 | 0.05 0.05 | 2.84 2.84", "Si3 | -1.64 0.75 -2.63 | -0.01 0.02 0.06 | 0.05 0.00 | 2.84 2.86", "Si4 | -1.56 2.52 0.02 | -0.02 -0.04 -0.04 | 0.04 0.00 | 2.88 2.88"]}, "curves_in_HSE06": {"columns": "x | Q in u½Å | the cell's energy in eV above its own minimum, of Mg_Si–F_i(+1) | of Mg_Si–F_i(0). Brackets mark a point that the curve leaves out, as one charge's electrons are changing their state there or before it, and a dash one that wasn't obtained.", "points": ["-1.98 | -4.12 | 2.595 | –", "-1.52 | -3.17 | 1.419 | –", "-1.08 | -2.25 | 0.639 | (0.930)", "-0.68 | -1.41 | 0.218 | (0.543)", "0.00 | 0.00 | 0.000 | (0.321)", "0.25 | 0.52 | 0.020 | 0.209", "0.50 | 1.04 | 0.073 | 0.101", "0.75 | 1.56 | 0.150 | 0.028", "1.00 | 2.08 | 0.249 | 0.000", "1.58 | 3.28 | 0.643 | 0.194", "1.99 | 4.13 | 1.182 | 0.641", "2.39 | 4.98 | 2.037 | 1.424", "2.81 | 5.84 | (3.276) | 2.611"]}, "host_crystal": {"primitive_cell_Å": ["3.0779 0.0000 0.0000", "-1.5390 2.6655 0.0000", "0.0000 0.0000 10.0772"], "supercell_matrix": [[0, 4, 0], [2, -1, -1], [-5, -2, 0]], "nearest_image_Å": 12.3, "means_over_directions_in_r²SCAN": {"optical_permittivity": 6.64, "static_permittivity": 10.0, "mean_longitudinal_optical_phonon_meV": 121}, "masses_of_one_band_and_valley_in_HSE06": {"electron": {"density_of_states": 0.35, "harmonic_mean": 0.34}, "hole": {"density_of_states": 1.6, "harmonic_mean": 0.68}}}, "notes_on_the_results": {"notes_with_values_in_HSE06_unless_they_name_another_method": ["In the search for starts Mg_Si–F_i(+1) had another spin within 0.1 eV, so its spin is undecided.", "In HSE06 and DD-r²SCAN the carrier changes its orbital on the defect between the minima. The curves keep to one orbital, so barriers beyond that change are less sure.", "In HISS the carrier moves to other atoms on the way to the valence band, and the curves follow it. Its first orbital might give a lower barrier."]}, "run_times": ["HSE06 relaxation and search for lower electronic states in our DFT code, 3 runs (161 atoms): 28 to 38 s each on one H100.", "HSE06 in our DFT code: both charges' relaxations, the points of both curves, and the searches for lower electronic states (161 atoms): 262 s on one H100.", "HSE06 relaxation of the perfect supercell, and band edges in the primitive cell, in our DFT code (160 atoms): 17 s on one H200.", "HSE06 electron–phonon couplings with the band edges in our DFT code (161 atoms): 178 s on one H100.", "DD-r²SCAN in our DFT code: both charges' relaxations, the points of both curves, and the searches for lower electronic states (161 atoms): 375 s on one H100.", "DD-r²SCAN relaxation of the perfect supercell, and band edges in the primitive cell, in our DFT code (160 atoms): 17 s on one H200.", "HISS in our DFT code: both charges' relaxations, the points of both curves, and the searches for lower electronic states (161 atoms): 438 s on one H100.", "HISS relaxation of the perfect supercell, and band edges in the primitive cell, in our DFT code (160 atoms): 24 s on one H200.", "r²SCAN in our DFT code: both charges' relaxations, the points of both curves, and the searches for lower electronic states (161 atoms): 1,890 s on 32 vCPUs (AMD EPYC 9755).", "r²SCAN relaxation of the perfect supercell, and band edges in the primitive cell, in our DFT code (160 atoms): 28 s on 32 vCPUs (AMD EPYC)."]}